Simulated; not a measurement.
{"formula": "MnFeAlS4", "space_group": "P4_122", "property": "magnetic ordering temperature, exchange couplings and magnons", "method": {"name": "r²SCAN linear response, with a classical Monte Carlo", "program": "The DFT code and UppASD 6.0.2", "known_error": "On insulators it came within a fifth of the measured ordering temperature for 10 of 16 in our first test, but within a quarter for only 3 of 11 in a second, where it gave 0.5 to 5 times the measured one."}, "notes": ["The spins are turned slightly, with all the electrons free to relax, and the energy is mapped on E = −Σ J e·e over pairs of unit vectors, so a positive J favours parallel spins.", "The response is on a k-mesh of 245 points, with 292 empty bands and a smearing of 0.1 eV.", "The Curie–Weiss temperature is much rougher than an ordering temperature, and can have the wrong sign where couplings compete.", "A coupling's neighbours are the number of such pairs that an atom of its first site has, on average.", "With the same couplings, quantum spins S would have mean-field and Curie–Weiss temperatures (S + 1)/S times as large as these classical ones.", "For Cr, Mn, Fe and Ni, r²SCAN's couplings are about 1.1 to 1.7 times too strong (judging by Alaei et al., arXiv:2504.15764). Classical spins order too low, which partly hides that in the temperature.", "An element's sites are numbered as they come in the structure.", "The remaining notes are on the crystal's structure and ground state.", "r²SCAN's large moments can open a gap in a chalcogenide or pnictide of Fe, Co or Ni that is really a metal, as FeSe is, though a real gap may also be over twice as wide.", "r²SCAN can choose the wrong magnetic order, or give one to a crystal that really has none."], "structure": {"cell": {"a": 7.162, "c": 10.089}, "sites": [["Mn", "4c", 0.2527, 0.2527, 0.375], ["Fe", "4a", 0, 0.2439, 0], ["Al", "4b", 0.5, 0.2495, 0], ["S", "8d", 0.0167, 0.2537, 0.7563], ["S", "8d", 0.2522, 0.4793, 0.9887]], "relaxed_in": "r²SCAN", "starting_structure": "a calculated one from the Open Quantum Materials Database"}, "values": {"curie_temperature_K": 497, "mean_field_temperature_K": 738, "curie_weiss_temperature_K": -998, "model_keeps_the_order": true, "magnon_bandwidth_meV": 96, "mean_spins_with_what_they_induce_μB": {"Mn": 4.59, "Fe": 4.59}, "chief_couplings": [{"pair": "Fe–Fe", "distance_Å": 3.53, "neighbours": 2, "spins": "parallel", "J_meV": -16.1}, {"pair": "Fe–Fe", "distance_Å": 6.23, "neighbours": 6, "spins": "parallel", "J_meV": -1.7}, {"pair": "Fe–Fe", "distance_Å": 7.16, "neighbours": 2, "spins": "parallel", "J_meV": -3.8}, {"pair": "Fe–Fe", "distance_Å": 7.16, "neighbours": 2, "spins": "parallel", "J_meV": -1.2}, {"pair": "Mn–Fe", "distance_Å": 4.19, "neighbours": 4, "spins": "opposed", "J_meV": -38.1}, {"pair": "Mn–Fe", "distance_Å": 4.23, "neighbours": 2, "spins": "opposed", "J_meV": -32.5}, {"pair": "Mn–Fe", "distance_Å": 6.56, "neighbours": 2, "spins": "opposed", "J_meV": -3.7}, {"pair": "Mn–Fe", "distance_Å": 6.56, "neighbours": 6, "spins": "opposed", "J_meV": 0.3}]}, "ground_state": {"method": "r²SCAN", "program": "dft", "energy_above_hull_meV_per_atom": 35, "magnetic_order": "ferrimagnetic"}, "notes_on_the_results": {"notes": ["In this calculation it has a gap of only 0.06 eV. That is judged on a k-mesh, between whose points so narrow a gap may close. The moment on S1 (0.15 μB) counts as induced, and not as a spin.", "All of one atom's couplings add up to: Mn +212, Fe +167 meV. In such a sum each counts as positive where it favours this order. The model fades them out between 7 and 14 Å, and each sum is of the faded ones, though the chief couplings are given whole. In the model, parallel spins lie 224 meV per spin above this order, with the structure held.", "In the model this order is stable against every small turn, so no spiral, canting or other order lies lower.", "The magnons are from linear spin-wave theory without anisotropy, and long waves travel at 33 km/s. The highest magnons lie above this calculation's gap of about 0.06 eV, though the theory assumes that they lie far below the electrons' own excitations. So their bandwidth may be far too high."]}, "run_times": {"this_property": ["r²SCAN single point (28 atoms, 36 k-points, spin-polarised, light settings): 17 s on 4 vCPUs (AMD EPYC).", "r²SCAN single point with exchange couplings (28 atoms, 245 k-points, spin-polarised): 28 min on 32 vCPUs (AMD EPYC).", "UppASD, classical Heisenberg Monte Carlo temperature scan with the model's ground state and spin waves (8 spins and 688 couplings per cell, supercells of some thousands of spins): 29 s on 16 vCPUs (AMD EPYC).", "Together these used 15 vCPU-hours."]}}